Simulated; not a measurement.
{"formula": "Sc12Co5Al", "space_group": "Immm", "property": "orbital make-up of the electronic states", "method": {"name": "r²SCAN, with Löwdin's projections of the states", "program": "our DFT code", "known_error": "In our tests on 61 crystals, our DFT code and VASP agreed within 0.05 eV on a centre and 1 point on a share nine times in ten, but another choice of orbitals often changes a share by 10 to 60% of itself, and typically moves a centre by 0.1 eV, or by 0.3 for an early metal's d and 0.7 for a metal's p."}, "notes": ["Our DFT code projects the states on free atoms' orbitals, made orthogonal by Löwdin's method, and our own script averages over energy, so counts and shares are approximate.", "A shell's centre is the mean energy of the middle 80% of its filled states, over all its element's atoms, and its marks are the means around their 10% and 90% points. Its count includes its share of the bonds, so a formally empty shell has one too.", "Energies are from the Fermi level, and states are counted down to −12 eV, or −17 for Sc 3d and Al 3p. A shell may have gaps between its marks, so its centre is a mean and needn't be a level. Weight in a distant band can pull a mark far out, and the centre too.", "Densities of states are of both spins, and are converged to about 5%, except beside narrow peaks and in dips. Those at the Fermi level are averaged over about 0.1 eV, so beside a steep edge they take in its tail.", "The rest of the states lies in shells that aren't named, such as most elements' outer s, or in no orbital, as between the atoms. Most metals' empty p shells aren't projected on, so their neighbours' counts and shares take in part of that weight.", "The d shell of Sc is wide enough to take in part of the neighbours' states, so its weight in the filled states and at the Fermi level can be too high.", "The remaining notes are on the crystal's structure and ground state.", "r²SCAN puts the magnetic metals Cr, Fe and Co too low in energy beside many of their compounds, so one that has been made can seem unstable, most of all where that element is among its competing phases.", "r²SCAN can give a metal moments that are too large, or that the real one lacks, and can choose the wrong order."], "values": {"filled_shells": {"Sc 3d": {"electrons_per_atom": 1.9, "centre_eV": -1.39, "lower_mark_eV": -3.0, "upper_mark_eV": -0.2}, "Co 3d": {"electrons_per_atom": 8.0, "centre_eV": -1.74, "lower_mark_eV": -2.7, "upper_mark_eV": -0.8}, "Al 3p": {"electrons_per_atom": 3.0, "centre_eV": -1.62, "lower_mark_eV": -3.4, "upper_mark_eV": -0.4}}, "states_at_the_fermi_level_per_eV_per_atom": 0.74, "mean_states_per_eV_per_atom_in_ranges_from_the_fermi_level": {"−1.5 to 0 eV": 1.22, "−0.3 to 0 eV": 0.98, "0 to 0.3 eV": 0.62, "0 to 1.5 eV": 1.07}, "shares_at_the_fermi_level_percent": {"Sc 3d": 63, "Co 3d": 15, "Al 3p": 4, "the rest": 18}, "states_at_the_fermi_level_per_eV_per_atom_of_its_element": {"Sc 3d": 0.7, "Co 3d": 0.39, "Al 3p": 0.55}}, "structure": {"cell": {"a": 8.716, "b": 8.619, "c": 9.187}, "sites": [["Sc", "8l", 0, 0.3065, 0.3228], ["Sc", "8m", 0.1926, 0, 0.2273], ["Sc", "8n", 0.1826, 0.2789, 0], ["Co", "2a", 0, 0, 0], ["Co", "4e", 0.3492, 0, 0], ["Co", "4j", 0.5, 0, 0.3813], ["Al", "2c", 0.5, 0.5, 0]], "relaxed_in": "r²SCAN", "starting_structure": "a calculated one from the Alexandria database"}, "ground_state": {"method": "r²SCAN", "program": "our DFT code", "energy_above_hull_meV_per_atom": 17, "magnetic_order": "antiferromagnetic"}, "notes_on_the_results": {"notes": ["Within 1.5 eV of the Fermi level the density of states, per eV and atom and averaged over about 0.1 eV, is highest (1.71) at −1.40 eV. Within 1.5 eV of the Fermi level it is lowest (0.63) at +0.20 eV."]}, "run_times": {"this_property": ["Our DFT code, r²SCAN single point with density of states (36 atoms, 4×4×4 k-mesh, 448-point k-mesh for the density of states, spin-polarised): 9.5 min on 16 vCPUs (AMD EPYC)."]}}